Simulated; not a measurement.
{"formula": "C10H8N2OS2", "space_group": "P-1", "property": "orbital make-up of the electronic states", "method": {"name": "r²SCAN+rVV10, with Löwdin's projections of the states", "program": "our DFT code", "known_error": "In our tests on 61 crystals, our DFT code and VASP agreed within 0.05 eV on a centre and 1 point on a share nine times in ten, but another choice of orbitals often changes a share by 10 to 60% of itself, and typically moves a centre by 0.1 eV, or by 0.3 for an early metal's d and 0.7 for a metal's p."}, "notes": ["Our DFT code projects the states on free atoms' orbitals, made orthogonal by Löwdin's method, and our own script averages over energy, so counts and shares are approximate.", "A shell's centre is the mean energy of the middle 80% of its filled states, over all its element's atoms, and its marks are the means around their 10% and 90% points. Its count includes its share of the bonds, so a formally empty shell has one too.", "Energies are from the valence-band top, and states are counted down to −12 eV. A shell may have gaps between its marks, so its centre is a mean and needn't be a level. Weight in a distant band can pull a mark far out, and the centre too.", "The shares of the highest filled and the lowest empty state are means over any states that are degenerate with them. Those within 0.3 eV can differ, since a flatter band nearby can outweigh that state.", "The rest of the states lies in shells that aren't named, such as most elements' outer s, or in no orbital, as between the atoms.", "The remaining notes are on the crystal's structure and ground state.", "In a crystal of molecules, the gap in r²SCAN+rVV10 was typically 35 to 45% narrower than by G₀W₀ in our tests."], "caution": "Some of these results are doubtful; see the notes after them.", "values": {"filled_shells": {"C 2p": {"electrons_per_atom": 2.8, "centre_eV": -4.75, "lower_mark_eV": -9.6, "upper_mark_eV": -0.9}, "H 1s": {"electrons_per_atom": 0.7, "centre_eV": -5.48, "lower_mark_eV": -10.2, "upper_mark_eV": -2.7}, "O 2p": {"electrons_per_atom": 4.6, "centre_eV": -3.1, "lower_mark_eV": -6.4, "upper_mark_eV": -0.5}, "N 2p": {"electrons_per_atom": 3.2, "centre_eV": -4.0, "lower_mark_eV": -8.9, "upper_mark_eV": -0.7}, "S 3p": {"electrons_per_atom": 3.7, "centre_eV": -3.27, "lower_mark_eV": -7.8, "upper_mark_eV": -0.2}}, "shares_within_0.3_eV_of_the_valence_band_top_percent": {"S 3p": 52, "C 2p": 30, "N 2p": 11, "O 2p": 3, "H 1s": 3, "the rest": 1}, "shares_within_0.3_eV_of_the_conduction_band_bottom_percent": {"C 2p": 61, "O 2p": 18, "S 3p": 9, "N 2p": 6, "H 1s": 1, "the rest": 4}, "shares_of_the_highest_filled_state_percent": {"S 3p": 49, "C 2p": 26, "N 2p": 13, "O 2p": 6, "H 1s": 3, "the rest": 2}, "shares_of_the_lowest_empty_state_percent": {"C 2p": 62, "O 2p": 19, "S 3p": 9, "N 2p": 4, "H 1s": 1, "the rest": 5}}, "structure": {"cell": {"a": 7.273, "b": 7.203, "c": 9.667, "alpha": 107.87, "beta": 90.39, "gamma": 88.97}, "sites": [["C", "2i", 0.0016, 0.2147, 0.3976], ["C", "2i", 0.0089, 0.277, 0.5572], ["C", "2i", 0.128, 0.1695, 0.1536], ["C", "2i", 0.1403, 0.7512, 0.3592], ["C", "2i", 0.156, 0.2391, 0.3045], ["C", "2i", 0.2664, 0.1782, 0.058], ["C", "2i", 0.3257, 0.3203, 0.3572], ["C", "2i", 0.4352, 0.2583, 0.1122], ["C", "2i", 0.4621, 0.833, 0.2546], ["C", "2i", 0.4641, 0.3291, 0.2613], ["H", "2i", -0.0049, 0.1099, 0.1144], ["H", "2i", 0.2434, 0.1227, 0.9416], ["H", "2i", 0.35, 0.3742, 0.4728], ["H", "2i", 0.3815, 0.9101, 0.1933], ["H", "2i", 0.4071, 0.0946, 0.7144], ["H", "2i", 0.404, 0.6106, 0.6972], ["H", "2i", 0.4869, 0.6807, 0.1918], ["H", "2i", 0.4548, 0.7347, 0.9609], ["O", "2i", 0.1408, 0.8648, 0.6594], ["N", "2i", 0.1352, 0.4013, 0.7771], ["N", "2i", 0.1542, 0.3618, 0.6401], ["S", "2i", 0.0775, 0.6678, 0.182], ["S", "2i", 0.3477, 0.8489, 0.4225]], "relaxed_in": "r²SCAN+rVV10", "starting_structure": "a measured one from the Crystallography Open Database"}, "ground_state": {"method": "r²SCAN+rVV10", "program": "our DFT code", "energy_above_hull_meV_per_atom": 285, "magnetic_order": "none"}, "notes_on_the_results": {"notes": ["What a shell has below the lowest energy that is counted, as in the 2s bands of N, O and F, is left out, so its count can be short. That limit may run through a band here, so the marks and centres of H 1s may depend on it.", "The remaining notes are on the crystal's structure and ground state.", "Its volume ends 7% smaller than in the measured structure from which it began. The calculation leaves out thermal and zero-point expansion."]}, "run_times": {"this_property": ["Our DFT code, r²SCAN+rVV10 single point with density of states (46 atoms, 48 k-points, 384-point k-mesh for the density of states): 91 s on 16 vCPUs (AMD EPYC)."]}}